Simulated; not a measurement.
{"guest": "N", "face": "tetragonal MoSi₂(112)", "about": "N on the face and between the atoms under it. That bears on whether it gathers at the face of a growing film of MoSi2, or is buried in it. The face was cut from the crystal with a = 3.22, c = 7.87 Å, with Si outermost. Its outer atoms shift off their symmetric places, in patterns that lie within 0.02 eV a cell of one another.", "coverage": "4 N atoms in the cell, or 4.8 on each nm². One goes under the face while the others stay on their sites.", "method": "Plane-wave PAW DFT in VASP 6.6.1, with its usual datasets at 450 eV. rev-vdW-DF2 made the structures, from the proposals of the learned potential PET-MAD. RPBE, BEEF-vdW and r²SCAN+rVV10 are single points on those, with all lengths scaled to each one's own lattice. The face is an ideal one, in a small cell with no other defect, and energies are electronic unless they say otherwise. The slab is Mo20Si48, 10.3 Å thick with its lowest 20 atoms held, in a cell of 0.83 nm² by 24 Å. Its k-mesh is 3×2 shifted for structures and 4×4 shifted for energies, which are extrapolated from a Gaussian smearing of 0.2 eV, and have a dipole correction. The slab's runs have no spin, and each state was tested for a magnet from one start in rev-vdW-DF2. As the clean slab relaxed, an atom moved by 0.34 Å from the ideal cut. Against rev-vdW-DF2's, lengths are +0.5% in RPBE, +0.0% in BEEF-vdW, -0.5% in r²SCAN+rVV10. A depth is measured from the surface that a ball of radius 4 Å traces as it rolls over the film's nuclei. An atom is on the face where that is negative, shallow down to 2.15 Å, and deep from there to 4.3 Å.", "search": "PET-MAD relaxed 64 layers on the lone atom's sites, and DFT 2 of them. The layer is the lowest whose atoms all stay apart and on the face. The atom that goes under is PET-MAD's most weakly bound, among those whose removal moves no other by over 0.9 Å, if there are any. PET-MAD relaxed 480 starts of that atom, on the face and under it, and found 138 minima that leave the other atoms on their sites. DFT relaxed the lowest few of each zone. A zone's state is the lowest that ended there. Any structure in which whole planes of the film had slid was set aside, even if lower, since these values are for the unfaulted film. PET-MAD then tried 96 bands between near minima, and 48 pushes of the atom. A top is the highest saddle that DFT converged on the lowest route that was found between two states, and was followed down on both sides. A route may begin at any site on the face whose depth is less than −0.8 Å, since moves along the face are taken to be easier. A lower state or route may exist, and a hop this near the face needn't have the bulk's barrier.", "known_errors": ["Our check against measurements, mostly quoted ones, had only lone atoms in pure metals, with no halogen and only two on a lattice site. It added the interstitials' zero-point energies. For the deepest H's energy against the enthalpy of solution in the bulk, in 14 cases (H), rev-vdW-DF2 was off by a mean 0.11 eV (24% of their mean size), and by 21% in the changes between them, which met our mark. The first figure is 42% in RPBE, 52% in BEEF-vdW and 23% in r²SCAN+rVV10. For the face's state against the deepest, beside the enthalpy of segregation, in 15 cases (C, S, Si and H), rev-vdW-DF2 was off by a mean 0.29 eV (23% of their mean size), and by 56% in the changes between them, which missed our mark. The first figure is 25% in RPBE, 25% in BEEF-vdW and 30% in r²SCAN+rVV10. Those on a lattice site were off by 0.70 eV (50%) and 0.75 eV (79%), against measurements that we had marked beforehand as weak.", "For the barriers against measured ones, most of which are of diffusion in the bulk and were set beside the inner hop's, in 15 cases (C, H, N and O), rev-vdW-DF2 was off by a mean 0.24 eV (18% of their mean size), and by 34% in the changes between them, which missed our mark. The first figure is 17% in RPBE, 19% in BEEF-vdW and 19% in r²SCAN+rVV10.", "In random samples, the differences between a case's states and tops moved by a mean 0.01 eV (1% of their mean size) and at most 0.10 eV, in 174 cases, with two more k-points each way in rev-vdW-DF2. Lone atoms' formation energies then moved by a mean 0.01 eV (1% of their mean size) and at most 0.14 eV, in 171 cases. The Bader charges' grid wasn't tested.", "Our DFT code, a second code with its own datasets, differed on the energies between states and tops by a mean 0.02 eV (1% of their mean size) and at most 0.14 eV, in 122 cases, and in r²SCAN+rVV10 by a mean 0.02 eV (1% of their mean size) and at most 0.15 eV, in 122 cases. It didn't repeat the formation energies.", "On lattice sites, a larger slab moved those differences in rev-vdW-DF2 by a mean 0.11 eV (13% of their mean size) and at most 0.53 eV, in 18 cases, and the formation energies by a mean 0.09 eV (5% of their mean size) and at most 0.59 eV, in 20 cases.", "Between the atoms, a larger slab moved those differences in rev-vdW-DF2 by a mean 0.08 eV (4% of their mean size) and at most 0.37 eV, in 9 cases, and the formation energies by a mean 0.05 eV (4% of their mean size) and at most 0.20 eV, in 9 cases.", "With three times the starts, on the same potential, 1 of 119 states and 1 of 15 tops were new or over 0.05 eV lower."], "states": {"on the face": {"mean_formation_energy_eV": {"from": "NH3 less 3/2 H2, in the gas", "rev-vdW-DF2": -0.01, "RPBE": 0.38, "BEEF-vdW": 0.09, "r²SCAN+rVV10": 0.07, "range": "0.39 eV, 284% of their mean size", "signs": "too near zero to tell"}, "in_rev-vdW-DF2": {"depth_Å": -1.0, "height_over_the_clean_face's_outermost_atoms_Å": 0.74, "nearest_neighbours_Å": {"Si": [1.77, 1.81, 1.83]}, "nearest_other_guest_Å": 2.99, "bader_charge_e": -2.16, "largest_move_of_a_film_atom_Å": 0.65, "strain_energy_of_the_film_without_its_guests_on_the_structures_mesh_eV": 1.78, "wavenumbers_cm-1": "371 590 641", "it_and_its_neighbours_Å": "N 0.00 0.00 0.74; Si 0.16 1.51 -0.16; Si -1.69 -0.45 0.25; Si 1.66 -0.43 0.10; N -1.01 -3.65 0.54; N 3.54 -3.57 0.52; N -2.87 0.81 0.48"}}, "shallow": {"energy_over_that_on_the_face_eV": {"rev-vdW-DF2": 1.55, "RPBE": 1.69, "BEEF-vdW": 1.64, "r²SCAN+rVV10": 1.72, "range": "0.17 eV, 10% of their mean size", "signs": "agree"}, "in_rev-vdW-DF2": {"depth_Å": 0.46, "height_over_the_clean_face's_outermost_atoms_Å": -1.11, "nearest_neighbours_Å": {"Si": [1.72, 1.76], "Mo": [2.17, 2.25]}, "nearest_other_guest_Å": 2.6, "bader_charge_e": -1.98, "largest_move_of_a_film_atom_Å": 0.56, "strain_energy_of_the_film_without_its_guests_on_the_structures_mesh_eV": 2.76, "wavenumbers_cm-1": "421 450 837", "it_and_its_neighbours_Å": "N 0.00 0.00 -1.11; Si 0.29 1.65 -1.48; Si 0.07 -1.43 -0.08; Mo 0.00 -1.07 -3.00; Mo -2.25 0.02 -1.10; N -1.46 -1.27 0.63; N 3.23 -0.97 0.46; N -3.37 3.50 0.55"}}, "deep": {"energy_over_that_on_the_face_eV": {"rev-vdW-DF2": 2.64, "RPBE": 2.83, "BEEF-vdW": 2.89, "r²SCAN+rVV10": 3.1, "range": "0.46 eV, 16% of their mean size", "signs": "agree"}, "in_rev-vdW-DF2": {"depth_Å": 2.66, "height_over_the_clean_face's_outermost_atoms_Å": -3.42, "nearest_neighbours_Å": {"Si": [1.77, 1.78], "Mo": [1.98, 2.13]}, "nearest_other_guest_Å": 4.72, "bader_charge_e": -1.96, "largest_move_of_a_film_atom_Å": 0.37, "strain_energy_of_the_film_without_its_guests_on_the_structures_mesh_eV": 2.09, "wavenumbers_cm-1": "442 595 739", "it_and_its_neighbours_Å": "N 0.00 0.00 -3.42; Si 1.12 -0.97 -4.39; Si -1.38 0.17 -2.31; Mo 1.10 1.62 -3.10; Mo -1.28 0.37 -5.08; N 4.27 -3.16 0.56; N -0.29 -3.17 0.53; N 2.26 1.42 0.48"}}}, "barriers": {"rates": "By transition-state theory for one atom, at kT/h over the highest in free energy of the top and the two states, with no tunnelling or count of equivalent paths. Only that atom vibrates, harmonically and as in rev-vdW-DF2, with modes under 50 cm⁻¹ raised to that. At a top it has the two modes across its own motion.", "°C": [200, 300, 400], "from the face to the shallow state": {"route": "PET-MAD's route has 2 saddles, of which DFT tried the highest 1.", "inward": {"barrier_eV": {"rev-vdW-DF2": 2.02, "RPBE": 2.09, "BEEF-vdW": 2.02, "r²SCAN+rVV10": 2.17, "range": "0.15 eV, 7% of their mean size"}, "rev-vdW-DF2_zero_point_change_to_the_top_eV": -0.03, "rev-vdW-DF2_prefactor_at_300_°C_per_s": "9.6e+12", "log10_rate_constant_per_s": {"rev-vdW-DF2": [-8.3, -4.6, -1.9], "RPBE": [-9.0, -5.2, -2.4], "BEEF-vdW": [-8.3, -4.6, -1.9], "r²SCAN+rVV10": [-9.9, -5.9, -3.0], "range": [1.6, 1.3, 1.1]}}, "outward": {"barrier_eV": {"rev-vdW-DF2": 0.48, "RPBE": 0.4, "BEEF-vdW": 0.38, "r²SCAN+rVV10": 0.45, "range": "0.10 eV, 23% of their mean size"}, "rev-vdW-DF2_zero_point_change_to_the_top_eV": -0.03, "rev-vdW-DF2_prefactor_at_300_°C_per_s": "1.0e+13", "log10_rate_constant_per_s": {"rev-vdW-DF2": [8.2, 9.1, 9.7], "RPBE": [9.1, 9.8, 10.3], "BEEF-vdW": [9.2, 9.9, 10.4], "r²SCAN+rVV10": [8.5, 9.3, 9.9], "range": [1.0, 0.8, 0.7]}}, "top_in_rev-vdW-DF2": {"depth_Å": -0.08, "height_over_the_clean_face's_outermost_atoms_Å": -0.49, "nearest_neighbours_Å": {"Si": [1.71, 1.74]}, "nearest_other_guest_Å": 2.61, "bader_charge_e": -1.92, "largest_move_of_a_film_atom_Å": 0.71, "strain_energy_of_the_film_without_its_guests_on_the_structures_mesh_eV": 2.25, "wavenumbers_cm-1": "299 850", "it_and_its_neighbours_Å": "N 0.00 0.00 -0.49; Si -0.10 -1.57 0.17; Si -0.06 1.04 -1.88; N -1.70 -1.55 0.74; N 3.07 -1.22 0.50; N -3.46 3.32 0.55"}, "minima_on_its_two_sides_in_rev-vdW-DF2": {"outer": {"is": "on the face", "depth_Å": -0.38, "eV_against_the_top_on_the_structures_mesh": -1.39}, "inner": {"is": "shallow", "depth_Å": 0.45, "eV_against_the_top_on_the_structures_mesh": -0.47}}}, "from the shallow state to the deep state": {"route": "PET-MAD's route has 8 saddles, of which DFT tried the highest 2.", "inward": {"no_single_barrier_or_rate": "In rev-vdW-DF2 on the structures' mesh, the route passes a minimum 0.92 eV under this state, at a depth of -0.4 Å, from which it has to climb 2.53 eV. That minimum would hold the atom, and the top's height wouldn't give the time that this way takes.", "top_over_this_state_eV": {"rev-vdW-DF2": 1.65, "RPBE": 1.66, "BEEF-vdW": 1.75, "r²SCAN+rVV10": 1.92, "range": "0.27 eV, 15% of their mean size"}}, "outward": {"no_single_barrier_or_rate": "In rev-vdW-DF2 on the structures' mesh, the route passes a minimum 2.00 eV under this state, at a depth of -0.4 Å, from which it has to climb 1.39 eV. That minimum would hold the atom, and the top's height wouldn't give the time that this way takes.", "top_over_this_state_eV": {"rev-vdW-DF2": 0.56, "RPBE": 0.52, "BEEF-vdW": 0.5, "r²SCAN+rVV10": 0.54, "range": "0.06 eV, 11% of their mean size"}}, "top_in_rev-vdW-DF2": {"depth_Å": 2.03, "height_over_the_clean_face's_outermost_atoms_Å": -2.89, "nearest_neighbours_Å": {"Si": [1.8, 1.86, 1.86], "Mo": [2.0]}, "nearest_other_guest_Å": 4.3, "bader_charge_e": -2.05, "largest_move_of_a_film_atom_Å": 0.42, "strain_energy_of_the_film_without_its_guests_on_the_structures_mesh_eV": 1.77, "wavenumbers_cm-1": "566 622", "it_and_its_neighbours_Å": "N 0.00 0.00 -2.89; Si 0.61 -0.73 -4.41; Si -1.76 0.38 -2.42; Si 0.58 -0.66 -1.24; Mo 0.71 1.87 -3.05; N 3.80 -2.92 0.55; N -0.72 -2.93 0.52; N 1.92 1.73 0.55"}, "minima_on_its_two_sides_in_rev-vdW-DF2": {"outer": {"is": "shallow", "depth_Å": 1.67, "eV_against_the_top_on_the_structures_mesh": -0.28}, "inner": {"is": "deep", "depth_Å": 2.66, "eV_against_the_top_on_the_structures_mesh": -0.53}}}}, "run_times": ["rev-vdW-DF2 single points on a crystal at several volumes in VASP (3 atoms): 444 s on 16 vCPUs (AMD EPYC).", "RPBE single points on a crystal at several volumes in VASP (3 atoms): 72 s on 16 vCPUs (AMD EPYC).", "BEEF-vdW single points on a crystal at several volumes in VASP (3 atoms): 454 s on 16 vCPUs (AMD EPYC).", "r²SCAN+rVV10 single points on a crystal at several volumes in VASP (3 atoms): 568 s on 16 vCPUs (AMD EPYC).", "a search with the learned potential PET-MAD, 9 runs (68 to 72 atoms): 21 to 5,617 s each on 16 vCPUs (AMD EPYC, Intel Xeon).", "rev-vdW-DF2 relaxation of a slab in VASP, with the learned potential PET-MAD choosing the steps, 18 runs (68 to 72 atoms): 476 to 1,673 s each on 16 vCPUs (AMD EPYC, Intel Xeon).", "rev-vdW-DF2 single point on a slab in VASP, with Bader's charges by critic2, 9 runs (68 to 72 atoms): 509 to 821 s each on 16 vCPUs (AMD EPYC, Intel Xeon).", "RPBE, BEEF-vdW and r²SCAN+rVV10 single points on a slab in VASP, 6 runs (68 to 72 atoms): 2,379 to 4,391 s each on 16 vCPUs (AMD EPYC, Intel Xeon).", "rev-vdW-DF2 test for spin in VASP (68 atoms): 1,069 s on 16 vCPUs (AMD EPYC).", "rev-vdW-DF2 test for spin, force constants of a guest, and single point without it in VASP, 5 runs (72 atoms): 1,680 to 2,503 s each on 16 vCPUs (AMD EPYC).", "rev-vdW-DF2 search for a saddle in VASP, with the learned potential PET-MAD choosing the steps, 3 runs (72 atoms): 1,074 to 1,243 s each on 16 vCPUs (AMD EPYC, Intel Xeon).", "rev-vdW-DF2 relaxations from a saddle's two sides in VASP, with the learned potential PET-MAD choosing the steps, 2 runs (72 atoms): 1,952 to 2,982 s each on 16 vCPUs (AMD EPYC, Intel Xeon).", "rev-vdW-DF2 band between two minima in VASP, with the learned potential PET-MAD choosing the steps (72 atoms): 18,078 s on 32 vCPUs (AMD EPYC).", "rev-vdW-DF2 relaxation of a molecule, and its single points in four functionals, in VASP, 2 runs (2 to 4 atoms): 132 to 197 s each on 16 vCPUs (AMD EPYC, Intel Xeon)."]}